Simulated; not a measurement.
{"material": "amorphous Nb₀.₈Ho₀.₂O₂.₃ on GaN", "family": "amorphous insulators on GaN and silicon carbide", "design": {"channel": "GaN", "host": "Nb", "guest": "Ho", "share": 0.2, "nitrogen": 0}, "what": "one cell of amorphous Nb₀.₈Ho₀.₂O₂.₃", "formula": "Ho6Nb24O69", "method": "Quenched from the melt with the learned potential PET-MAD, which also gave the vibrations, and relaxed with its cell in r²SCAN (our DFT code). The gap with vibrations is from one snapshot, so its difference from the gap at rest is noisy. A gap is at Γ. It passes over one filled level for every 20 anions, and up to as many empty ones that are spread over fewer than ten atoms. The number of empty levels that are passed over is 0 in r²SCAN, 0 in HSE06, and in dielectric-dependent PBE0 0 at rest and 1 in the snapshot. So those four gaps may not all end on the same level. With no empty level passed over in each, and the same filled ones, the gaps would be 3.67, 4.72, 5.58 and 5.05 eV. Our DFT code is version 0.2.0, and VASP is version 6.6.1, in our patched build r10. PET-MAD gives forces in two ways, as the gradient of its energy and by a quicker direct prediction, which needn't agree with it. This cell was quenched with the gradient, and the glasses in the method's own check against measurements with the direct forces. The optical permittivity is from r²SCAN in VASP.", "check_against_measurements": {"summary": "Barriers for holes were compared with 18 photoemission values from three groups, mostly of simple oxides on GaN. A change of insulator within one group's values was 0.63 eV off, against 1.03 eV for predicting no change, but among the metal oxides alone it was hardly better than predicting no change. Barriers for electrons failed the same check (1.6 eV off, no better than no change), and oxynitrides, the interface's own dipole and the other properties are unchecked.", "properties": {"barrier for holes": {"bar": "missed, with an error in a change of 0.63 eV, where 0.5 was allowed and predicting no change gives 1.03", "least_change_taken_as_resolved": "0.65 eV"}}, "failed": {"barrier for electrons": "an error in a change of 1.63 eV, against a bar of 0.50 and 1.60 for predicting no change"}}, "known_limit": "Against 12 measured cases on GaN and SiC, ten of this method's conduction edges were within about 0.8 eV, as often high as low. MgO's was about 3 eV too low, and that of an oxide of Al and Ti 1.5 eV too high. So a change in the barrier for electrons between insulators was no better than predicting none. Where our DFT code holds a lanthanide's 4f shell in the core, it uses pslibrary's PAW files with an added f projector. That projector was set by agreement with VASP, so a repeat in VASP isn't wholly independent.", "caveats": ["The learned potential treated Ho as Y. DFT has Ho with its 4f shell in the core, so the edges leave out any 4f levels.", "By our own rule, a cell is partly crystallised if its cations' strongest Bragg peak is over half a perfect crystal's. Glassy ones have 0.15 to 0.4 of it, and some lie between.", "The hybrid's gaps of these glasses can miss those of real films by about 2 eV either way. Silica's is 9.9 eV against a measured 8.9 (Afanas'ev and Stesmans, 2000), and MgO's barriers on GaN are 2.3 eV for holes and 0.1 for electrons, against a measured 1.2 and 2.8 (Supardan and colleagues, 2019)."], "quench_ps": 15.0, "partly_crystallised": false, "density_g_cm3": 4.657, "optical_permittivity_zz": 3.843, "gap_ev": {"r2scan": 3.67, "hse06": 4.72, "dielectric_dependent_pbe0": 5.582, "dielectric_dependent_pbe0_with_vibrations": 5.141}, "cations": {"Ho": {"anions_around": 6.333, "median_bond_angstrom": 2.292}, "Nb": {"anions_around": 5.292, "median_bond_angstrom": 1.93}}, "largest_force_left_ev_angstrom": 0.036, "structure_from_learned_potential": {"lattice_angstrom": [[11.563, 0.0, 0.0], [0.0, 11.563, 0.0], [0.0, 0.0, 11.563]], "sites_fractional": [["O", 0.4647, 0.7098, 0.4273], ["O", 0.8586, 0.496, 0.0268], ["O", 0.3061, 0.292, 0.2963], ["Ho", 0.603, 0.3395, 0.4606], ["Ho", 0.6832, 0.1199, 0.7457], ["O", 0.636, 0.7508, 0.5756], ["Nb", 0.8982, 0.2466, 0.4089], ["Nb", 0.0623, 0.0823, 0.1589], ["O", 0.0895, 0.7532, 0.3561], ["O", 0.6304, 0.1718, 0.5643], ["Nb", 0.2942, 0.4187, 0.1961], ["O", 0.1195, 0.648, 0.5931], ["O", 0.6462, 0.3509, 0.2676], ["Nb", 0.6531, 0.191, 0.2115], ["O", 0.6246, 0.815, 0.0605], ["O", 0.5356, 0.1494, 0.3113], ["O", 0.5907, 0.5328, 0.4182], ["O", 0.3681, 0.2005, 0.8825], ["O", 0.4155, 0.9562, 0.1014], ["O", 0.6426, 0.613, 0.8023], ["Nb", 0.6036, 0.8312, 0.4411], ["Nb", 0.1208, 0.5499, 0.724], ["O", 0.7101, 0.0457, 0.1332], ["O", 0.7271, 0.296, 0.074], ["O", 0.76, 0.9554, 0.6612], ["O", 0.5032, 0.4472, 0.9079], ["O", 0.4244, 0.2528, 0.5074], ["O", 0.7464, 0.925, 0.4275], ["Nb", 0.9922, 0.1285, 0.8619], ["O", 0.2594, 0.0397, 0.3357], ["Nb", 0.4791, 0.2819, 0.9525], ["O", 0.5062, 0.9604, 0.4603], ["Ho", 0.3669, 0.1278, 0.2018], ["O", 0.1418, 0.1856, 0.5047], ["Ho", 0.6699, 0.7996, 0.7623], ["Nb", 0.547, 0.6129, 0.2743], ["Nb", 0.9222, 0.4391, 0.8853], ["O", 0.9653, 0.1001, 0.0282], ["O", 0.0298, 0.9622, 0.4629], ["Nb", 0.081, 0.7891, 0.5114], ["O", 0.1307, 0.1355, 0.7881], ["O", 0.9828, 0.2979, 0.9066], ["Nb", 0.9975, 0.771, 0.2142], ["Nb", 0.4549, 0.8154, 0.054], ["Nb", 0.7365, 0.926, 0.0356], ["Nb", 0.0474, 0.4563, 0.2768], ["O", 0.5965, 0.2645, 0.836], ["O", 0.0579, 0.73, 0.0415], ["O", 0.9301, 0.8133, 0.5779], ["O", 0.0821, 0.7189, 0.8252], ["O", 0.8356, 0.7534, 0.8347], ["O", 0.9632, 0.5094, 0.7378], ["O", 0.6987, 0.9697, 0.8863], ["O", 0.4476, 0.7168, 0.1768], ["O", 0.8878, 0.1237, 0.5185], ["O", 0.3659, 0.5004, 0.5182], ["Nb", 0.1838, 0.0385, 0.4726], ["Ho", 0.2353, 0.3512, 0.4805], ["O", 0.8834, 0.8564, 0.0456], ["O", 0.3626, 0.3491, 0.0706], ["Nb", 0.4826, 0.5935, 0.5439], ["O", 0.0887, 0.5095, 0.9119], ["O", 0.4234, 0.5066, 0.2522], ["O", 0.239, 0.5653, 0.1022], ["O", 0.1811, 0.424, 0.6585], ["O", 0.0263, 0.3623, 0.4183], ["O", 0.3106, 0.7522, 0.9769], ["O", 0.0113, 0.1634, 0.2849], ["O", 0.774, 0.4088, 0.8192], ["O", 0.2035, 0.1265, 0.1074], ["O", 0.4971, 0.8062, 0.8745], ["O", 0.9939, 0.9542, 0.8467], ["O", 0.1207, 0.3813, 0.1594], ["O", 0.3139, 0.0645, 0.5821], ["O", 0.07, 0.9232, 0.1886], ["O", 0.2816, 0.88, 0.7732], ["O", 0.2078, 0.8745, 0.5465], ["Nb", 0.9683, 0.8065, 0.8976], ["Nb", 0.7653, 0.4267, 0.1513], ["O", 0.864, 0.8028, 0.2682], ["O", 0.868, 0.149, 0.7708], ["O", 0.5711, 0.4574, 0.6339], ["O", 0.4961, 0.0609, 0.7054], ["Nb", 0.6195, 0.4603, 0.7922], ["O", 0.6356, 0.7567, 0.3031], ["Nb", 0.8589, 0.9603, 0.5339], ["Nb", 0.1769, 0.6331, 0.9779], ["O", 0.8815, 0.3865, 0.255], ["Ho", 0.3039, 0.0664, 0.7677], ["O", 0.5229, 0.1895, 0.0822], ["O", 0.1945, 0.4892, 0.3409], ["O", 0.432, 0.6895, 0.6728], ["O", 0.7915, 0.3392, 0.4759], ["Nb", 0.3576, 0.7501, 0.8045], ["O", 0.7837, 0.175, 0.3072], ["O", 0.6584, 0.5567, 0.1708], ["O", 0.2652, 0.6051, 0.8206], ["Nb", 0.4809, 0.1036, 0.5464], ["O", 0.9902, 0.5985, 0.2251]]}, "structure_after_r2scan": {"lattice_angstrom": [[11.525, 0.088, 0.161], [0.088, 11.639, 0.038], [0.161, 0.038, 11.496]], "sites_fractional": [["O", 0.4652, 0.7102, 0.4255], ["O", 0.8605, 0.4904, 0.0333], ["O", 0.308, 0.2912, 0.2953], ["Ho", 0.6015, 0.3464, 0.4663], ["Ho", 0.6827, 0.1191, 0.7374], ["O", 0.6345, 0.7502, 0.5752], ["Nb", 0.8967, 0.2439, 0.4114], ["Nb", 0.0616, 0.0792, 0.1564], ["O", 0.1024, 0.7511, 0.3589], ["O", 0.6305, 0.1727, 0.5575], ["Nb", 0.2944, 0.4198, 0.1969], ["O", 0.1305, 0.6519, 0.5986], ["O", 0.6413, 0.3488, 0.2732], ["Nb", 0.6512, 0.1885, 0.2172], ["O", 0.6177, 0.8157, 0.054], ["O", 0.529, 0.1442, 0.3147], ["O", 0.5921, 0.5348, 0.4165], ["O", 0.3738, 0.1979, 0.883], ["O", 0.4099, 0.9584, 0.0983], ["O", 0.6396, 0.6164, 0.8006], ["Nb", 0.6077, 0.8296, 0.4376], ["Nb", 0.1265, 0.5493, 0.7267], ["O", 0.7037, 0.0451, 0.1348], ["O", 0.7291, 0.2933, 0.0797], ["O", 0.7588, 0.9526, 0.6595], ["O", 0.5056, 0.4465, 0.91], ["O", 0.4247, 0.2574, 0.5067], ["O", 0.7508, 0.9198, 0.4265], ["Nb", 0.9924, 0.1269, 0.8569], ["O", 0.2652, 0.0381, 0.3336], ["Nb", 0.4824, 0.28, 0.9513], ["O", 0.509, 0.9572, 0.4566], ["Ho", 0.3656, 0.1308, 0.1977], ["O", 0.1466, 0.1855, 0.503], ["Ho", 0.6662, 0.8012, 0.7607], ["Nb", 0.5419, 0.6163, 0.2746], ["Nb", 0.9249, 0.4389, 0.8877], ["O", 0.9684, 0.1002, 0.0249], ["O", 0.0354, 0.961, 0.4638], ["Nb", 0.0897, 0.7901, 0.5144], ["O", 0.1332, 0.1332, 0.7814], ["O", 0.9837, 0.2962, 0.8999], ["Nb", 0.0079, 0.7675, 0.2208], ["Nb", 0.4473, 0.8168, 0.0527], ["Nb", 0.726, 0.9299, 0.0299], ["Nb", 0.0446, 0.4515, 0.2813], ["O", 0.6007, 0.2655, 0.8313], ["O", 0.0488, 0.729, 0.0435], ["O", 0.9349, 0.8118, 0.5795], ["O", 0.0821, 0.7186, 0.8283], ["O", 0.8318, 0.7588, 0.8325], ["O", 0.9676, 0.5134, 0.7407], ["O", 0.6864, 0.9754, 0.8812], ["O", 0.4422, 0.7203, 0.1784], ["O", 0.8865, 0.1191, 0.5196], ["O", 0.3686, 0.5005, 0.5172], ["Nb", 0.1879, 0.0385, 0.472], ["Ho", 0.2399, 0.3492, 0.4809], ["O", 0.8744, 0.8672, 0.0387], ["O", 0.3627, 0.3502, 0.0692], ["Nb", 0.4817, 0.595, 0.5445], ["O", 0.0898, 0.5071, 0.9157], ["O", 0.4212, 0.5084, 0.2525], ["O", 0.2338, 0.5671, 0.1065], ["O", 0.1855, 0.423, 0.6589], ["O", 0.0236, 0.3554, 0.4228], ["O", 0.3038, 0.7529, 0.9784], ["O", 0.0072, 0.1596, 0.2838], ["O", 0.7764, 0.4154, 0.8231], ["O", 0.2033, 0.1261, 0.1069], ["O", 0.4908, 0.8066, 0.8713], ["O", 0.9937, 0.9536, 0.841], ["O", 0.1225, 0.38, 0.1615], ["O", 0.3183, 0.0668, 0.5792], ["O", 0.0729, 0.9204, 0.1846], ["O", 0.2778, 0.8874, 0.7763], ["O", 0.2143, 0.8763, 0.5479], ["Nb", 0.9634, 0.809, 0.8963], ["Nb", 0.7627, 0.423, 0.1575], ["O", 0.8726, 0.8027, 0.2719], ["O", 0.8658, 0.1474, 0.7705], ["O", 0.5728, 0.4612, 0.634], ["O", 0.499, 0.0609, 0.6968], ["Nb", 0.6218, 0.4641, 0.7928], ["O", 0.6372, 0.7567, 0.2969], ["Nb", 0.8615, 0.9562, 0.532], ["Nb", 0.1725, 0.6325, 0.9804], ["O", 0.8807, 0.3831, 0.2597], ["Ho", 0.3099, 0.0691, 0.7653], ["O", 0.5235, 0.1909, 0.0837], ["O", 0.1911, 0.4837, 0.3453], ["O", 0.4259, 0.6927, 0.6714], ["O", 0.789, 0.3367, 0.4807], ["Nb", 0.3509, 0.7545, 0.8044], ["O", 0.7787, 0.1733, 0.3122], ["O", 0.6567, 0.5551, 0.1725], ["O", 0.2663, 0.6045, 0.8242], ["Nb", 0.4835, 0.1058, 0.5359], ["O", 0.993, 0.5965, 0.2346]]}, "run_times": ["r²SCAN and HSE06 on the channel's crystal in our DFT code (4 atoms): 11 s on 16 vCPUs (Intel Xeon).", "melt and quench of the insulator on the channel with PET-MAD, 10 runs (276 atoms): 977 to 2,527 s each on 16 vCPUs (AMD EPYC).", "r²SCAN relaxation of the stack in our DFT code, 10 runs (366 atoms): 427 to 1,225 s each on 16 vCPUs (AMD EPYC, Intel Xeon).", "melt, quench and vibrations of the glass with PET-MAD, on its energy's gradient, 6 runs (99 atoms): 2,725 to 3,646 s each on 4 vCPUs (AMD EPYC).", "r²SCAN relaxation of the glass in our DFT code, 6 runs (99 atoms): 156 to 607 s each on 16 vCPUs (AMD EPYC, Intel Xeon).", "levels of the glass in our DFT code, once with HSE06 and twice with dielectric-dependent PBE0, 6 runs (99 atoms): 258 to 569 s each on 16 vCPUs (AMD EPYC, Intel Xeon)."]}